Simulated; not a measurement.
{"series": "The step along [-12-10] between (10-10) terraces, on the (20-21) faces of hcp crystals", "what_changes": "the crystal", "about": "These values are gathered from the members' own records, and the series may have further members that aren't given here. A pair of members is compared in the methods that have both. The methods disagree on it if two put it in opposite orders, each by more than any stated margin, and it's otherwise too close to tell if one is within that margin. Signs are counted likewise. A percentage is null where the mean size is within the margin. Agreement between methods doesn't show that they're right.", "quantities": [{"quantity": "the step's energy, in meV/Å, with its lowest ending", "methods_and_checks": [{"for": ["Co"], "about": "Single points in VASP on PBEsol's structures, each stretched to the method's own bulk lattice, at 0 K and with no reconstruction. The slabs are about 18 Å thick, with 0.3 eV of smearing. The method missed our check against 13 measured step energies: r²SCAN+rVV10 was within 20% on Cu, Ag, Pt and Pb, but far off on TiN(111) and Nb(110). Its dipoles were 28% and 76% under two measured ones. For cobalt, r²SCAN+rVV10 may be unreliable. Unlike PBEsol, RPBE and the LDA, it puts the fcc crystal below the hcp one in our runs, and its energies of steps on fcc Co(100) are 53 to 71% above PBEsol's."}, {"for": ["Ru"], "about": "Single points in VASP on PBEsol's structures, each stretched to the method's own bulk lattice, at 0 K and with no reconstruction. The slabs are about 18 Å thick, with 0.3 eV of smearing. The method missed our check against 13 measured step energies: r²SCAN+rVV10 was within 20% on Cu, Ag, Pt and Pb, but far off on TiN(111) and Nb(110). Its dipoles were 28% and 76% under two measured ones."}], "members": [{"member": "Co", "r²SCAN+rVV10": 129.4, "PBEsol": 130.7, "RPBE": 107.1, "LDA": 138.7}, {"member": "Ru", "r²SCAN+rVV10": 109.9, "PBEsol": 102.5, "RPBE": 82.2, "LDA": 107.6}], "agreement": {"margin": 3.0, "all methods": {"on_each_member's_sign": {"agree": 2, "disagree": 0}, "on_each_pair's_order": {"agree": 1, "disagree": 0}}, "PBEsol against r²SCAN+rVV10": {"on_each_member's_sign": {"agree": 2, "disagree": 0}, "on_each_pair's_order": {"agree": 1, "disagree": 0}, "mean_difference": -3.05, "mean_absolute_difference_as_percent_of_the_mean_size": 3.6, "mean_absolute_difference_in_changes_between_members_as_percent_of_their_mean_size": 44.6}, "RPBE against r²SCAN+rVV10": {"on_each_member's_sign": {"agree": 2, "disagree": 0}, "on_each_pair's_order": {"agree": 1, "disagree": 0}, "mean_difference": -25.0, "mean_absolute_difference_as_percent_of_the_mean_size": 20.9, "mean_absolute_difference_in_changes_between_members_as_percent_of_their_mean_size": 27.7}, "LDA against r²SCAN+rVV10": {"on_each_member's_sign": {"agree": 2, "disagree": 0}, "on_each_pair's_order": {"agree": 1, "disagree": 0}, "mean_difference": 3.5, "mean_absolute_difference_as_percent_of_the_mean_size": 4.8, "mean_absolute_difference_in_changes_between_members_as_percent_of_their_mean_size": 59.5}}}, {"quantity": "the step's dipole, in debye for each period, with its lowest ending", "methods_and_checks": [{"for": ["Co"], "about": "Single points in VASP on PBEsol's structures, each stretched to the method's own bulk lattice, at 0 K and with no reconstruction. The slabs are about 18 Å thick, with 0.3 eV of smearing. The method missed our check against 13 measured step energies: r²SCAN+rVV10 was within 20% on Cu, Ag, Pt and Pb, but far off on TiN(111) and Nb(110). Its dipoles were 28% and 76% under two measured ones. For cobalt, r²SCAN+rVV10 may be unreliable. Unlike PBEsol, RPBE and the LDA, it puts the fcc crystal below the hcp one in our runs, and its energies of steps on fcc Co(100) are 53 to 71% above PBEsol's."}, {"for": ["Ru"], "about": "Single points in VASP on PBEsol's structures, each stretched to the method's own bulk lattice, at 0 K and with no reconstruction. The slabs are about 18 Å thick, with 0.3 eV of smearing. The method missed our check against 13 measured step energies: r²SCAN+rVV10 was within 20% on Cu, Ag, Pt and Pb, but far off on TiN(111) and Nb(110). Its dipoles were 28% and 76% under two measured ones."}], "members": [{"member": "Co", "r²SCAN+rVV10": -0.006, "PBEsol": -0.024, "RPBE": -0.016, "LDA": -0.026}, {"member": "Ru", "r²SCAN+rVV10": -0.049, "PBEsol": -0.043, "RPBE": -0.04, "LDA": -0.041}], "agreement": {"margin": 0.02, "all methods": {"on_each_member's_sign": {"agree": 1, "disagree": 0, "too_close_to_tell": 1}, "on_each_pair's_order": {"agree": 0, "disagree": 0, "too_close_to_tell": 1}}, "PBEsol against r²SCAN+rVV10": {"on_each_member's_sign": {"agree": 1, "disagree": 0, "too_close_to_tell": 1}, "on_each_pair's_order": {"agree": 0, "disagree": 0, "too_close_to_tell": 1}, "mean_difference": -0.006, "mean_absolute_difference_as_percent_of_the_mean_size": 43.6, "mean_absolute_difference_in_changes_between_members_as_percent_of_their_mean_size": 55.8}, "RPBE against r²SCAN+rVV10": {"on_each_member's_sign": {"agree": 1, "disagree": 0, "too_close_to_tell": 1}, "on_each_pair's_order": {"agree": 1, "disagree": 0}, "mean_difference": -0.0005, "mean_absolute_difference_as_percent_of_the_mean_size": 34.5, "mean_absolute_difference_in_changes_between_members_as_percent_of_their_mean_size": 44.2}, "LDA against r²SCAN+rVV10": {"on_each_member's_sign": {"agree": 1, "disagree": 0, "too_close_to_tell": 1}, "on_each_pair's_order": {"agree": 0, "disagree": 0, "too_close_to_tell": 1}, "mean_difference": -0.006, "mean_absolute_difference_as_percent_of_the_mean_size": 50.9, "mean_absolute_difference_in_changes_between_members_as_percent_of_their_mean_size": 65.1}}}]}